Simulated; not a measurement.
{"formula": "Sc6Si2Bi", "space_group": "Immm", "property": "electric field gradients and quadrupole couplings", "method": {"name": "r²SCAN", "program": "dft", "known_error": "In our tests on 74 crystals, none a known magnet or with a U, 83 quadrupole couplings lay typically 10% from the measured ones, but small ones can be far off, and in four salts with nearly degenerate d orbitals Fe's Mössbauer splittings were mostly 1.6 to 3 times too large."}, "notes": ["The gradients are for atoms at rest. Vzz is the tensor's principal value of largest size. A coupling is the size of eQVzz/h, for the isotope's tabulated quadrupole moment Q (Stone, IAEA, INDC(NDS)-0833, 2021, and for Bi arXiv:2503.19488). A site's number counts its element's sites in the structure's order. The gradients are calculated with harder PAW data than usual, which can change the gradients at elements other than Bi by about a tenth.", "Spin–orbit coupling is left out, which can move the gradients at and beside Bi. In our tests it moved some heavy elements' by next to nothing, and Bi's in Bi₂Se₃ by over half.", "The gradients are those of the magnetic state, whose order, uneven filling of the orbitals or slight distortion can give a site a gradient or an asymmetry that the structure's symmetry forbids. Where it makes a site's atoms differ, the largest is given. An NQR line leaves out the hyperfine field of that order, which would split it.", "The remaining notes are on the crystal's structure and ground state.", "r²SCAN can give a metal moments that are too large, or that the real one lacks, and can choose the wrong order."], "caution": "Some of these results are doubtful; see the notes after them.", "structure": {"cell": {"a": 8.705, "b": 8.93, "c": 10.01}, "sites": [["Sc", "8l", 0, 0.2903, 0.2431], ["Sc", "8m", 0.2016, 0, 0.1784], ["Sc", "8n", 0.2853, 0.3053, 0], ["Si", "4g", 0, 0.1355, 0], ["Si", "4i", 0, 0, 0.3803], ["Bi", "2b", 0, 0.5, 0.5], ["Bi", "2d", 0.5, 0, 0.5]], "relaxed_in": "r²SCAN", "starting_structure": "a calculated one from the Alexandria database"}, "values": {"sites": {"Sc1": {"Vzz_1e21_V_per_m2": -1.14, "asymmetry": 0.95, "isotope": "45Sc", "quadrupole_coupling_size_MHz": 6.07, "highest_NQR_line_MHz": 1.17}, "Sc2": {"Vzz_1e21_V_per_m2": -0.59, "asymmetry": 0.71, "isotope": "45Sc", "quadrupole_coupling_size_MHz": 3.13, "highest_NQR_line_MHz": 0.634}, "Sc3": {"Vzz_1e21_V_per_m2": 3.5, "asymmetry": 0.62, "isotope": "45Sc", "quadrupole_coupling_size_MHz": 18.6, "highest_NQR_line_MHz": 3.82}, "Si1": {"Vzz_1e21_V_per_m2": 2.99, "asymmetry": 0.33}, "Si2": {"Vzz_1e21_V_per_m2": -1.63, "asymmetry": 0.82}, "Bi1": {"Vzz_1e21_V_per_m2": 9.63, "asymmetry": 0.11, "Vzz_axis": "along b", "isotope": "209Bi", "quadrupole_coupling_size_MHz": 98.3, "highest_NQR_line_MHz": 16.4}, "Bi2": {"Vzz_1e21_V_per_m2": 9.46, "asymmetry": 0.54, "Vzz_axis": "along c", "isotope": "209Bi", "quadrupole_coupling_size_MHz": 96.5, "highest_NQR_line_MHz": 15.7}}}, "ground_state": {"method": "r²SCAN", "program": "dft", "energy_above_hull_meV_per_atom": 85, "magnetic_order": "antiferromagnetic"}, "notes_on_the_results": {"notes": ["By Löwdin's projections, Bi1's p orbital along the axis of Vzz holds 1.31 electrons, and the two across it 1.34 each on average; Bi2's p orbital along the axis of Vzz holds 1.33 electrons, and the two across it 1.28 each on average. These counts move charge from anions to cations, so they compare only between sites with like neighbours, and to about 0.03 electron. In our tests an imbalance of under 0.2 electron followed the gradient poorly.", "At Sc1, Sc2, Sc3, Si1 and Si2, a coarser mesh of k-points may change the gradient by up to a quarter, or by 0.04 × 10²¹ V/m² where it is small.", "Where the asymmetry is near 1, Vzz's sign and axis say little."]}, "run_times": {"this_property": ["r²SCAN single point with electric field gradients, 2 runs (36 atoms, spin-polarised, 800 eV cutoff): 4.0 min (72 k-points) and 21 min (150 k-points) on 16 vCPUs.", "r²SCAN single point (36 atoms, 128 k-points, spin-polarised): 6.0 min on 16 vCPUs (AMD EPYC).", "Together these used 8.2 vCPU-hours."]}}